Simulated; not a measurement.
{"formula": "Sc5Zn2Sn", "space_group": "I4/mcm", "property": "electric field gradients and quadrupole couplings", "method": {"name": "r²SCAN", "program": "dft", "known_error": "In our tests on 74 crystals, 83 quadrupole couplings of various elements lay typically 10% from the measured ones, and within 25% four times in five, though small ones can be far off."}, "notes": ["The gradients are for atoms at rest. Vzz is the tensor's principal value of largest size. A coupling is the size of eQVzz/h, for the isotope's tabulated quadrupole moment Q (Stone, IAEA, INDC(NDS)-0833, 2021). A site's number counts its element's sites in the structure's order.", "Spin–orbit coupling is left out, which can move the gradients at and beside Sn. In our tests it moved some heavy elements' by next to nothing, and Bi's in Bi₂Se₃ by over half."], "caution": "Some of these results are doubtful; see the notes after them.", "values": {"sites": {"Sc1": {"Vzz_1e21_V_per_m2": 2.22, "asymmetry": 0.0, "Vzz_axis": "along c (towards a neighbouring Sn)", "isotope": "45Sc", "quadrupole_coupling_size_MHz": 11.8, "highest_NQR_line_MHz": 2.53}, "Sc2": {"Vzz_1e21_V_per_m2": -0.71, "asymmetry": 0.41, "Vzz_axis": "at 61° to its shortest bond (to Zn)", "isotope": "45Sc", "quadrupole_coupling_size_MHz": 3.77, "highest_NQR_line_MHz": 0.794}, "Zn": {"Vzz_1e21_V_per_m2": -4.36, "asymmetry": 0.78, "isotope": "67Zn", "quadrupole_coupling_size_MHz": 12.9, "highest_NQR_line_MHz": 3.53}, "Sn": {"Vzz_1e21_V_per_m2": -4.16, "asymmetry": 0.0}}}, "structure": {"cell": {"a": 7.51, "c": 12.099}, "sites": [["Sc", "4c", 0, 0, 0], ["Sc", "16l", 0.1566, 0.6566, 0.1456], ["Zn", "8h", 0.3662, 0.8662, 0], ["Sn", "4a", 0, 0, 0.25]], "relaxed_in": "r²SCAN", "starting_structure": "a calculated one from the Alexandria database"}, "ground_state": {"method": "r²SCAN", "program": "dft", "energy_above_hull_meV_per_atom": 17, "magnetic_order": "none"}, "notes_on_the_results": {"notes": ["At Zn and Sn, a coarser mesh of k-points may change the gradient by up to a quarter, or by 0.04 × 10²¹ V/m² where it is small."]}, "run_times": {"this_property": ["r²SCAN single point with electric field gradients (16 atoms, 600 k-points): 16 s on 16 vCPUs (AMD EPYC).", "r²SCAN single point with electric field gradients (16 atoms, 256 k-points): 33 s on 4 vCPUs (AMD EPYC).", "Together these used 6.5 vCPU-minutes."]}}